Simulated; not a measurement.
{"formula": "CeCo9Si4", "space_group": "I4/mcm", "property": "magnetocrystalline anisotropy and orbital moments", "method": {"name": "r²SCAN with spin–orbit coupling, in the projected form, by second variation, summed by tetrahedra, without the spins' canting", "program": "dft", "known_error": "On 20 ferromagnetic metals in our tests, given their measured structures and orders, it had the measured easy direction for 16 and the anisotropy constant within a factor of two for 10, but another order can reverse its sign. r²SCAN has no unique form for spins that can tilt. On 60 random magnets with small cells, in the DFT code but with smearing, older PAW data and coarser k-meshes, the spin–orbit part in its multicollinear form, which we trust less, differed from the projected form's by a median of 21%, and had the other sign for 6."}, "notes": ["The anisotropy field is 2K/M, the magnetic hardness is √(K/μ₀M²), and the bound on the energy product is for a coercivity as large as that field.", "The anisotropy is for 0 K, and includes the dipolar energy. We haven't tested the orbital moments against measurements.", "An element's sites are numbered as they come in the structure.", "The remaining notes are on the crystal's structure and ground state.", "r²SCAN leaves the 4f electron of trivalent Ce at the Fermi level, which can make an insulator a metal. A partly filled 4f shell has several states in r²SCAN, and a calculation can end in one that is up to 0.1 eV per atom above the lowest.", "r²SCAN can give a metal moments that are too large, or that the real one lacks, and can choose the wrong order."], "caution": "The crystal's structure or ground state is in some doubt; see the notes after the results.", "structure": {"cell": {"a": 7.685, "c": 11.585}, "sites": [["Ce", "4a", 0, 0, 0.25], ["Co", "4d", 0, 0.5, 0], ["Co", "16k", 0.0678, 0.1966, 0], ["Co", "16l", 0.1293, 0.6293, 0.3191], ["Si", "16l", 0.1676, 0.6676, 0.1235]], "relaxed_in": "r²SCAN", "starting_structure": "a calculated one from the Materials Project"}, "values": {"anisotropy_constant_MJ_per_m3": 0.16, "anisotropy_energy_meV_per_magnetic_atom": 0.019, "easy_axis": "c", "direction_is_clear_of_the_k_point_error": true, "anisotropy_field_T": 0.54, "magnetic_hardness_parameter": 0.6, "bound_on_the_energy_product_kJ_per_m3": 111, "spin_magnetisation_T": 0.75, "orbital_moments_μB": {"spins along c": {"Ce": -0.052, "Co1": 0.055, "Co2": 0.05, "Co3": 0.045, "Si": -0.003}, "spins along a": {"Ce": -0.092, "Co1": 0.041, "Co2": 0.06, "Co3": 0.035, "Si": -0.002}}}, "ground_state": {"method": "r²SCAN", "program": "dft", "energy_above_hull_meV_per_atom": 0, "magnetic_order": "ferromagnetic", "kind_of_order_is_decided_in_this_method": false}, "notes_on_the_results": {"notes": ["Spin–orbit coupling is added to the collinear state by second variation. In r²SCAN the spin moments within atomic spheres are Ce −0.25, Co1 1.35, Co2 1.71, Co3 1.02, Si −0.04 μB.", "The easy axis is c. Spins at right angles to it, along a, cost 0.0191 meV per magnetic atom more, so K = 0.161 MJ/m³, to within about 0.023 from the k-points and how they are summed.", "In meV per magnetic atom, the energy along a less that along c is made of +0.0320 from spin–orbit coupling in second variation with smearing, −0.0022 from removing the smearing and −0.0107 from the dipolar fields between the atoms (without a sample's shape). Half the change in each element's spin–orbit energy is Ce −0.0095, Co +0.0380, Si −0.0001. That splits what two elements cause together equally between them, and would add up to the first part if second order were exact.", "Orbital moments are means over a site's atoms, projected on orthogonalised (Löwdin) atomic orbitals, in second variation, and positive where parallel to the atom's spin.", "The dipolar part is summed over the spin density of the run without spin–orbit coupling. It leaves out each atom's field on itself, taking an atom to be all the points that lie nearest to it. With touching spheres as the atoms, it would be −0.0105 meV per magnetic atom, in place of −0.0107.", "In its projected form, r²SCAN sees the spin density only along the direction that is being tested, so a tilt of the spins away from that direction has no exchange field. Symmetry lets the spins cant when they lie along some of these directions. The projected form leaves out the energy of that canting, which can exceed the whole anisotropy, and reverse its sign.", "The finest k-mesh has 1,000 points. The directions' energies are summed on it by tetrahedra, which have no smearing but converge more slowly with the k-mesh. The density, the spin and orbital moments and the elements' shares have a Gaussian smearing of 0.1 eV. The PAW data and the cutoff, of 561 eV, are the defaults of the DFT code.", "The remaining notes are on the crystal's structure and ground state.", "The magnetic order is undecided, since the lowest states are too close to rank with confidence."]}, "run_times": {"this_property": ["r²SCAN single point (28 atoms, 5×5×5 k-mesh, spin-polarised): 34 s on 8 vCPUs (Intel Xeon).", "NumPy and SciPy, dipolar sum over the spin density: 19 s on 8 vCPUs (Intel Xeon).", "r²SCAN single point with force-theorem magnetic anisotropy, continued from the converged state (28 atoms, 5×5×5 k-mesh, 10×10×10 k-mesh for the non-self-consistent bands, spin-polarised): 7.7 min on 8 vCPUs (Intel Xeon).", "Together these used 69 vCPU-minutes."]}}